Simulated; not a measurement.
{"formula": "CaGa4O7", "space_group": "C2/c", "property": "phonon spectrum", "method": {"name": "harmonic phonons by finite displacements in r²SCAN", "program": "The DFT code for the forces and phonopy 4.13 for the interpolation, with our own scripts for the force constants and sums", "known_error": "In our tests of r²SCAN on insulators without moments, the highest optical frequency at Γ, without any longitudinal shift, was typically 1.3% from the measured one (91 crystals) and the entropy at 298 K 1.2% (62), with nine in ten within about 6 and 4%, but one soft polar mode was 30% too low."}, "notes": ["The force constants are from frozen waves at 6 distinct wavevectors, on a superlattice that is at least 11 Å across.", "The LO–TO splitting is from Born charges and ε∞ found by perturbation theory with r²SCAN.", "The optical frequencies at Γ are without the shift of the longitudinal modes.", "The sums over the modes are given whether or not the crystal survives to each temperature, and leave out anharmonicity and thermal expansion.", "An instability between the calculated wavevectors could be missed, as could a weak one to a uniform strain.", "The Debye temperature is that of a Debye spectrum with the same mean frequency, and can lie far from the usual one, which rests on the sound waves.", "The dispersion's lines are in the reciprocal axes of the conventional cell, and run from Γ up to the wave that doubles the primitive cell. A point with * is interpolated, which is least sure for the lowest branches, and can make a real mode imaginary. At ζ = 0 the longitudinal modes have their shift for that direction.", "Wavevectors q are in the reciprocal axes of the conventional cell.", "The remaining notes are on the crystal's structure and ground state.", "The gap in r²SCAN is typically 20 to 30% too narrow, by our tests."], "structure": {"cell": {"a": 13.113, "b": 9.119, "c": 5.617, "beta": 104.78}, "sites": [["Ca", "4e", 0, 0.2066, 0.25], ["Ga", "8f", 0.121, 0.4365, 0.7447], ["Ga", "8f", 0.16, 0.0852, 0.8134], ["O", "4e", 0, 0.464, 0.25], ["O", "8f", 0.1136, 0.25, 0.6355], ["O", "8f", 0.1141, 0.0659, 0.0935], ["O", "8f", 0.1929, 0.4384, 0.0801]], "relaxed_in": "r²SCAN", "starting_structure": "a measured one from the Crystallography Open Database"}, "values": {"has_imaginary_modes": false, "highest_frequency_cm-1": 834, "optical_frequencies_at_gamma_cm-1": [84, 86, 92, 94, 107, 111, 124, 135, 135, 139, 141, 144, 165, 166, 178, 183, 186, 188, 191, 206, 215, 218, 222, 223, 234, 243, 251, 253, 270, 282, 283, 294, 298, 300, 306, 317, 323, 326, 356, 365, 387, 478, 486, 505, 512, 514, 518, 524, 535, 539, 586, 587, 589, 637, 641, 646, 648, 660, 668, 673, 682, 714, 730, 735, 758, 780, 783, 804, 805], "highest_longitudinal_frequency_at_gamma_cm-1": 834, "frequencies_at_zone_boundary_cm-1": {"q = (1, 0, 0)": [29, 57, 60, 70, 86, 88, 109, 115, 115, 117, 135, 144, 146, 146, 150, 158, 163, 163, 165, 185, 186, 188, 210, 221, 224, 228, 236, 242, 248, 262, 266, 269, 283, 283, 286, 294, 308, 311, 311, 318, 337, 341, 363, 389, 495, 504, 508, 511, 515, 517, 526, 530, 544, 586, 588, 598, 638, 647, 649, 654, 661, 672, 680, 715, 726, 740, 742, 762, 779, 785, 786, 826], "q = (1/2, 1/2, 0)": [52, 61, 62, 76, 94, 99, 106, 109, 109, 113, 114, 124, 140, 147, 162, 162, 170, 173, 180, 188, 194, 198, 202, 212, 214, 218, 228, 237, 243, 256, 258, 261, 287, 289, 292, 292, 296, 305, 323, 333, 342, 351, 366, 387, 488, 493, 506, 511, 519, 521, 522, 534, 574, 584, 587, 588, 638, 640, 649, 650, 671, 672, 680, 693, 719, 724, 754, 762, 785, 788, 815, 817], "q = (1/2, 1/2, 1/2)": [74, 86, 91, 91, 99, 108, 115, 117, 118, 134, 139, 143, 155, 156, 166, 167, 171, 176, 179, 180, 186, 193, 206, 211, 211, 218, 226, 231, 243, 248, 257, 267, 271, 279, 291, 296, 306, 317, 322, 327, 339, 350, 352, 357, 482, 490, 490, 504, 519, 519, 534, 535, 580, 581, 612, 612, 637, 639, 645, 648, 660, 661, 703, 715, 733, 735, 747, 749, 786, 789, 796, 802], "q = (1, 0, 1/2)": [79, 79, 86, 86, 106, 106, 119, 119, 130, 130, 133, 133, 143, 143, 145, 145, 160, 160, 185, 185, 191, 191, 211, 211, 232, 232, 249, 249, 254, 254, 263, 263, 285, 285, 290, 290, 312, 312, 313, 313, 330, 330, 358, 358, 482, 482, 506, 506, 518, 518, 525, 525, 586, 586, 612, 612, 633, 633, 648, 648, 660, 660, 711, 711, 739, 739, 748, 748, 782, 782, 800, 800], "q = (0, 0, 1/2)": [80, 80, 85, 85, 111, 111, 120, 120, 130, 130, 136, 136, 148, 148, 163, 163, 173, 173, 180, 180, 188, 188, 211, 211, 220, 220, 231, 231, 241, 241, 262, 262, 281, 281, 291, 291, 303, 303, 320, 320, 350, 350, 358, 358, 490, 490, 502, 502, 518, 518, 529, 529, 579, 579, 613, 613, 640, 640, 647, 647, 660, 660, 709, 709, 738, 738, 748, 748, 788, 788, 795, 795]}, "dispersion_cm-1": {"(ζ, 0, 0)": {"ζ = 0": [0, 0, 0, 84, 86, 94, 99, 107, 116, 124, 135, 135, 139, 141, 144, 165, 168, 178, 183, 188, 191, 197, 215, 218, 220, 222, 223, 243, 250, 253, 259, 270, 282, 283, 294, 298, 300, 306, 317, 326, 326, 356, 365, 387, 486, 505, 512, 512, 514, 524, 535, 536, 539, 587, 587, 589, 637, 646, 648, 660, 668, 673, 682, 714, 730, 735, 739, 760, 780, 783, 804, 805], "ζ = 1/2*": [36, 36, 68, 78, 83, 88, 102, 108, 110, 115, 126, 131, 144, 147, 148, 162, 169, 176, 182, 183, 192, 200, 203, 216, 223, 224, 231, 244, 248, 258, 263, 270, 280, 287, 288, 288, 305, 313, 319, 320, 330, 349, 364, 388, 490, 506, 510, 511, 515, 524, 525, 532, 543, 586, 588, 593, 637, 646, 649, 657, 665, 672, 680, 715, 727, 738, 740, 761, 779, 784, 791, 819], "ζ = 1": [29, 57, 60, 70, 86, 88, 109, 115, 115, 117, 135, 144, 146, 146, 150, 158, 163, 163, 165, 185, 186, 188, 210, 221, 224, 228, 236, 242, 248, 262, 266, 269, 283, 283, 286, 294, 308, 311, 311, 318, 337, 341, 363, 389, 495, 504, 508, 511, 515, 517, 526, 530, 544, 586, 588, 598, 638, 647, 649, 654, 661, 672, 680, 715, 726, 740, 742, 762, 779, 785, 786, 826]}, "(0, ζ, 0)": {"ζ = 0": [0, 0, 0, 84, 86, 93, 94, 107, 111, 124, 135, 135, 139, 141, 144, 166, 174, 178, 183, 186, 188, 193, 206, 215, 219, 222, 232, 234, 249, 251, 253, 270, 283, 288, 294, 298, 302, 306, 317, 323, 326, 356, 372, 387, 478, 492, 505, 512, 514, 518, 535, 539, 578, 586, 587, 589, 637, 641, 648, 649, 668, 669, 673, 682, 714, 735, 756, 758, 780, 804, 805, 834], "ζ = 1/2*": [23, 56, 72, 81, 89, 99, 106, 110, 113, 117, 117, 129, 134, 142, 151, 173, 177, 178, 182, 186, 191, 194, 198, 207, 215, 218, 226, 236, 247, 248, 258, 264, 283, 291, 293, 297, 298, 312, 314, 328, 343, 352, 368, 386, 489, 489, 507, 511, 515, 519, 527, 534, 571, 587, 587, 592, 631, 647, 649, 657, 658, 672, 675, 702, 717, 723, 755, 762, 783, 798, 799, 829], "ζ = 1": [29, 57, 60, 70, 86, 88, 109, 115, 115, 117, 135, 144, 146, 146, 150, 158, 163, 163, 165, 185, 186, 188, 210, 221, 224, 228, 236, 242, 248, 262, 266, 269, 283, 283, 286, 294, 308, 311, 311, 318, 337, 341, 363, 389, 495, 504, 508, 511, 515, 517, 526, 530, 544, 586, 588, 598, 638, 647, 649, 654, 661, 672, 680, 715, 726, 740, 742, 762, 779, 785, 786, 826]}, "(0, 0, ζ)": {"ζ = 0": [0, 0, 0, 84, 86, 94, 97, 107, 124, 135, 135, 135, 139, 144, 145, 165, 178, 183, 184, 186, 188, 191, 210, 215, 218, 222, 223, 235, 243, 253, 270, 270, 282, 283, 294, 299, 300, 306, 317, 323, 326, 356, 365, 387, 486, 490, 505, 512, 514, 524, 535, 539, 547, 587, 589, 622, 637, 643, 646, 648, 660, 668, 682, 714, 730, 735, 746, 763, 780, 783, 804, 807], "ζ = 1/4*": [45, 46, 88, 100, 101, 104, 110, 118, 120, 127, 136, 137, 145, 149, 151, 154, 166, 171, 178, 188, 191, 193, 196, 209, 219, 223, 223, 242, 251, 260, 264, 272, 277, 288, 290, 291, 299, 308, 312, 323, 337, 343, 367, 378, 485, 492, 509, 509, 513, 522, 525, 532, 566, 588, 595, 628, 628, 643, 648, 650, 657, 667, 691, 717, 732, 736, 744, 759, 781, 787, 798, 804], "ζ = 1/2": [80, 80, 85, 85, 111, 111, 120, 120, 130, 130, 136, 136, 148, 148, 163, 163, 173, 173, 180, 180, 188, 188, 211, 211, 220, 220, 231, 231, 241, 241, 262, 262, 281, 281, 291, 291, 303, 303, 320, 320, 350, 350, 358, 358, 490, 490, 502, 502, 518, 518, 529, 529, 579, 579, 613, 613, 640, 640, 647, 647, 660, 660, 709, 709, 738, 738, 748, 748, 788, 788, 795, 795]}}, "density_of_states": {"bin_width_cm-1": 50, "percent_of_modes": [1, 7, 12, 12, 10, 9, 8, 3, 0, 3, 8, 4, 6, 5, 6, 6, 2]}, "mean_frequency_cm-1": 375, "mean_frequency_by_element_cm-1": {"Ca": 220, "Ga": 252, "O": 467}, "debye_temperature_of_the_mean_frequency_K": 719, "widest_gap_cm-1": 89, "branch_groups": [{"branches": 44, "range_cm-1": [0, 389], "kinetic_energy_percent": {"Ga": 47, "O": 40, "Ca": 13}}, {"branches": 24, "range_cm-1": [478, 767], "kinetic_energy_percent": {"O": 87, "Ga": 13}}, {"branches": 4, "range_cm-1": [779, 834], "kinetic_energy_percent": {"O": 92}}], "zero_point_energy_meV_per_atom": 69.7, "vibrational_free_energy_meV_per_atom": {"50 K": 70, "100 K": 68, "200 K": 58, "298 K": 42, "600 K": -45, "1000 K": -214}, "vibrational_entropy_J_per_K_mol_atoms": {"50 K": 1.3, "100 K": 5.1, "200 K": 13.0, "298 K": 19.7, "600 K": 34.3, "1000 K": 46.4}, "isochoric_heat_capacity_J_per_K_mol_atoms": {"50 K": 3.1, "100 K": 8.1, "200 K": 14.8, "298 K": 18.6, "600 K": 22.9, "1000 K": 24.1}, "isochoric_specific_heat_at_298_K_J_per_g_K": 0.517, "mean_on_site_force_constant_N_per_m": {"Ca": 134, "Ga": 378, "O": 256}, "rms_displacement_along_one_axis_at_298_K_Å": {"Ca": 0.089, "Ga": 0.079, "O": 0.098}, "rms_displacement_along_one_axis_at_0_K_Å": {"Ca": 0.048, "Ga": 0.038, "O": 0.059}, "rms_displacement_by_axis_at_298_K_Å": {"Ca": {"a": 0.097, "b": 0.089, "c": 0.085}, "Ga": {"a": 0.084, "b": 0.078, "c": 0.076}, "O": {"a": 0.107, "b": 0.096, "c": 0.093}}}, "ground_state": {"method": "r²SCAN", "program": "dft", "energy_above_hull_meV_per_atom": 0, "magnetic_order": "none"}, "notes_on_the_results": {"notes": ["The zone's boundary is listed only where a wave doubles the cell. The softest mode there has 60% of its kinetic energy on Ga, 28% on O and 13% on Ca, and moves the atoms mostly along a. O moves furthest."]}, "run_times": {"this_property": ["r²SCAN single point, 168 runs: from 11 s (24 atoms, 64 k-points) to 41 s (48 atoms, 32 k-points) on 16 vCPUs (AMD EPYC), summing to 68 min.", "r²SCAN DFPT permittivity and Born charges with their ground state (24 atoms, 32 k-points, further k-points of its own for the field's response): 33 s on 16 vCPUs (AMD EPYC).", "phonopy, phonon spectrum and thermal properties from given force constants (24 atoms): 9 s on 4 vCPUs (AMD EPYC).", "phonopy, phonon density of states from given force constants (24 atoms): 5 s on 4 vCPUs (AMD EPYC).", "phonopy, phonon dispersion from given force constants (24 atoms): 2 s on 4 vCPUs (AMD EPYC).", "Together these used 18 vCPU-hours."]}}